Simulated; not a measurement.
{"material": "amorphous Al₇₁Si₂₂Hf₇ oxynitride with 39% N", "family": "amorphous high-κ oxides", "design": {"base": "Al", "second": "Hf", "second_percent": 7, "third": "Si", "third_percent": 22, "fourth": null, "fourth_percent": 0, "nitrogen": 39}, "nominal_atomic_percent": {"Al": 29.87, "Hf": 2.95, "N": 22.59, "O": 35.33, "Si": 9.26}, "method": "One cell of this glass, which learned potentials quenched from the melt and DFT then relaxed. One cell's values scatter about the glass's. Springs kept the hot anions from pairing. So fast a quench leaves more disorder than a real glass has, and the composition may really crystallise or unmix. VASP then calculated the cells in r²SCAN+rVV10 at one k-point, without spin. A cell counts as relaxed if no force is over 0.15 eV/Å. A learned potential proposes how the ions follow a strain or a field, and directions in which it slides are pinned. That can leave one cell's modulus a fifth too high. The moduli are Voigt's averages, an upper bound. Neighbours are counted within 1.32 times the cation's usual distance to its three nearest anions, and their means are over the cations. The mean bond length averages each kind of bond's median. The formation energy is from the elements' crystals and molecules, whose runs had their own cutoff and k-meshes, with no correction. The electrons' responses are plain r²SCAN's. The spectrum is of independent electrons on a finer mesh, with the empty bands raised by HSE06's shift. Tauc's line is fitted where α is 30,000 to 200,000 per cm, and no gap is given where it ends well below the cells' lowest transitions. The index is at 633 nm, from ε∞ in a finite field, with that spectrum's dispersion.", "check_against_measurements": {"summary": "Against measurements on dense films and bulk glasses of oxides and oxynitrides, this method's mean error, and its root-mean-square error in a change, were: density 1% low and 5% (45 cases); Young's modulus 18% low and 21% (29 cases); index 1% high and 3% (34 cases); dielectric constant κ 3% low and 37% (76 cases); Tauc gap 13% low and 23% (31 cases, and 1 with no value). Over amorphous materials of all sorts, they were 1% high and 2% for 50 bond lengths, and 1% high and 13% for 53 coordination numbers. No formation energy or thermal conductivity was compared.", "properties": {"density": {"bar": "met", "least_change_taken_as_resolved": "12%"}, "Young's modulus": {"bar": "missed, with an error in a change of 21% (23% among films), against a bar of 11% and 64% for predicting no change", "least_change_taken_as_resolved": "26%"}, "refractive index": {"bar": "missed, with an error in a change of 4.1% among films, against a bar of 3.5% and 19% for predicting no change", "least_change_taken_as_resolved": "7%"}, "dielectric constant κ": {"bar": "missed, with an error in a change of 37% (45% among films), against a bar of 15% and 90% for predicting no change", "least_change_taken_as_resolved": "57%"}, "Tauc gap": {"bar": "missed, with an error in a change of 23%, against a bar of 9% and 39% for predicting no change", "least_change_taken_as_resolved": "26%"}, "mean bond length": {"bar": "missed, with an error in a change of 2.7% among films, against a bar of 2% and 22% for predicting no change", "least_change_taken_as_resolved": "4%"}, "mean coordination number": {"bar": "missed, with an error in a change of 13% (15% among films), against a bar of 10% and 69% for predicting no change", "least_change_taken_as_resolved": "17%"}}}, "atoms_in_the_cell": {"Al": 31, "Hf": 3, "N": 23, "O": 36, "Si": 9}, "density_g_per_cm3": 3.684, "youngs_modulus_gpa": 181.69, "mean_coordination": 4.349, "mean_bond_length_angstrom": 1.834, "formation_energy_ev_per_atom": -2.421, "static_dielectric_constant": 9.606, "refractive_index": 1.866, "tauc_gap_ev": 4.522, "bulk_modulus_gpa": 144.713, "shear_modulus_gpa": 70.382, "electronic_dielectric_constant": 3.397, "hse06_gap_between_levels_at_gamma_ev": 4.098, "failures": [], "structure_from_the_learned_potential": {"cubic_cell_side_angstrom": 10.443, "positions_angstrom": {"Al": [[0.851, 3.152, 3.108], [9.41, 1.576, 8.113], [8.541, 3.382, 4.54], [0.877, 7.105, 5.271], [3.381, 2.302, 5.291], [4.696, 10.245, 3.829], [3.96, 6.398, 1.819], [1.701, 10.335, 8.618], [0.186, 1.756, 0.377], [1.962, 9.961, 5.107], [0.208, 10.335, 2.42], [6.053, 7.546, 3.582], [2.723, 0.897, 2.307], [9.167, 8.045, 4.173], [6.476, 8.741, 6.058], [4.946, 4.83, 6.193], [7.646, 2.332, 9.979], [9.826, 1.266, 4.897], [1.057, 6.236, 2.393], [1.773, 2.729, 8.35], [6.95, 1.523, 2.99], [6.3, 1.451, 5.995], [5.177, 1.699, 1.024], [0.673, 7.429, 9.519], [10.073, 5.364, 7.694], [0.884, 3.857, 6.032], [10.248, 9.493, 6.954], [10.099, 4.585, 0.435], [7.952, 9.413, 1.628], [6.555, 0.023, 8.763], [5.158, 9.203, 1.081]], "Hf": [[4.147, 4.066, 2.988], [6.972, 4.754, 1.911], [5.302, 4.962, 9.448]], "N": [[3.869, 8.051, 1.359], [10.347, 9.031, 8.705], [2.271, 8.157, 4.947], [3.178, 0.685, 4.353], [4.003, 4.837, 0.828], [1.164, 7.275, 0.883], [2.509, 8.964, 9.614], [0.592, 1.403, 9.018], [9.809, 6.015, 9.406], [4.538, 0.241, 1.975], [8.269, 0.514, 9.213], [4.46, 6.813, 8.976], [5.04, 8.616, 4.79], [5.503, 5.918, 2.866], [0.939, 1.643, 2.085], [5.859, 2.903, 2.384], [10.363, 3.052, 4.749], [3.591, 3.455, 8.97], [6.816, 6.422, 9.887], [6.001, 4.491, 7.561], [8.519, 8.395, 0.191], [7.458, 2.821, 5.872], [5.65, 1.494, 9.525]], "O": [[9.259, 2.934, 0.354], [0.006, 6.887, 3.709], [1.8, 6.837, 8.266], [7.225, 0.638, 1.461], [0.444, 0.015, 4.274], [3.721, 8.507, 7.163], [1.458, 10.115, 6.808], [8.69, 5.689, 1.137], [0.329, 3.719, 7.74], [8.589, 5.081, 6.82], [3.407, 2.377, 1.145], [4.156, 6.268, 5.806], [6.648, 7.909, 7.568], [1.846, 9.73, 1.884], [2.711, 5.8, 2.955], [6.562, 10.364, 6.918], [6.478, 8.597, 2.192], [9.17, 9.276, 2.901], [2.502, 3.211, 3.793], [4.605, 3.647, 4.976], [8.539, 1.675, 3.711], [8.057, 4.59, 3.472], [0.433, 4.581, 2.103], [9.919, 0.05, 0.719], [8.209, 2.935, 8.352], [9.454, 0.651, 6.544], [1.366, 3.709, 10.313], [0.705, 5.617, 6.159], [3.05, 1.06, 8.516], [7.479, 7.894, 4.698], [6.72, 3.782, 0.049], [6.116, 0.738, 4.371], [9.942, 8.223, 5.789], [2.259, 2.871, 6.516], [5.839, 9.117, 9.76], [4.75, 1.881, 6.813]], "Si": [[9.272, 9.679, 9.828], [2.994, 3.673, 0.137], [2.344, 8.502, 0.842], [7.53, 3.906, 7.159], [5.964, 7.587, 8.999], [8.43, 6.712, 10.287], [3.741, 7.826, 5.65], [3.135, 7.747, 8.518], [4.374, 1.974, 8.454]]}}, "structure_relaxed_by_dft": {"cubic_cell_side_angstrom": 10.438, "positions_angstrom": {"Al": [[0.838, 3.149, 3.109], [9.412, 1.599, 8.105], [8.539, 3.389, 4.543], [0.882, 7.095, 5.274], [3.381, 2.292, 5.294], [4.692, 10.234, 3.816], [3.964, 6.387, 1.827], [1.699, 10.323, 8.618], [0.182, 1.761, 0.38], [1.958, 9.955, 5.104], [0.201, 10.329, 2.417], [6.055, 7.531, 3.585], [2.715, 0.895, 2.304], [9.169, 8.036, 4.178], [6.484, 8.741, 6.057], [4.945, 4.817, 6.161], [7.636, 2.347, 9.967], [9.816, 1.261, 4.895], [1.057, 6.228, 2.395], [1.772, 2.721, 8.358], [6.951, 1.524, 2.989], [6.286, 1.446, 5.984], [5.184, 1.7, 1.023], [0.677, 7.416, 9.512], [10.048, 5.348, 7.68], [0.904, 3.849, 6.025], [10.245, 9.492, 6.954], [10.089, 4.589, 0.437], [7.95, 9.409, 1.631], [6.556, 0.031, 8.76], [5.16, 9.195, 1.085]], "Hf": [[4.116, 4.038, 2.965], [6.967, 4.749, 1.921], [5.309, 4.963, 9.445]], "N": [[3.868, 8.048, 1.388], [10.357, 9.027, 8.707], [2.276, 8.153, 4.931], [3.173, 0.686, 4.339], [3.99, 4.853, 0.81], [1.174, 7.252, 0.876], [2.518, 8.96, 9.616], [0.594, 1.396, 9.023], [9.802, 6.009, 9.392], [4.518, 0.245, 1.965], [8.271, 0.526, 9.203], [4.473, 6.823, 8.973], [5.046, 8.611, 4.789], [5.498, 5.904, 2.872], [0.935, 1.639, 2.083], [5.869, 2.903, 2.372], [10.357, 3.044, 4.755], [3.575, 3.447, 8.968], [6.813, 6.429, 9.89], [5.971, 4.467, 7.554], [8.519, 8.395, 0.187], [7.431, 2.824, 5.851], [5.651, 1.51, 9.527]], "O": [[9.247, 2.94, 0.348], [0.012, 6.881, 3.71], [1.811, 6.842, 8.257], [7.208, 0.629, 1.463], [0.442, 0.015, 4.271], [3.73, 8.509, 7.155], [1.461, 10.115, 6.805], [8.693, 5.693, 1.135], [0.317, 3.699, 7.729], [8.566, 5.078, 6.804], [3.406, 2.415, 1.182], [4.147, 6.258, 5.802], [6.674, 7.919, 7.572], [1.831, 9.719, 1.88], [2.71, 5.774, 2.95], [6.554, 10.365, 6.915], [6.477, 8.59, 2.199], [9.173, 9.259, 2.899], [2.48, 3.211, 3.817], [4.603, 3.628, 4.952], [8.539, 1.675, 3.706], [8.08, 4.6, 3.466], [0.433, 4.574, 2.101], [9.898, 0.057, 0.723], [8.195, 2.938, 8.337], [9.456, 0.657, 6.547], [1.352, 3.714, 10.303], [0.707, 5.606, 6.161], [3.047, 1.053, 8.535], [7.483, 7.889, 4.702], [6.726, 3.808, 0.036], [6.109, 0.731, 4.36], [9.949, 8.219, 5.791], [2.266, 2.859, 6.528], [5.841, 9.125, 9.766], [4.738, 1.87, 6.808]], "Si": [[9.27, 9.681, 9.819], [2.982, 3.694, 0.133], [2.348, 8.488, 0.849], [7.504, 3.901, 7.142], [5.971, 7.595, 8.996], [8.432, 6.714, 10.28], [3.742, 7.824, 5.641], [3.149, 7.751, 8.516], [4.367, 1.972, 8.453]]}}, "run_times": ["melt and quench on the learned potential PET-MAD-S 1.6 (with VASP's single points, to correct its pressure), 6 runs (100 to 102 atoms): 3,329 to 5,841 s each on 4 vCPUs (AMD EPYC, Intel Xeon).", "r²SCAN+rVV10 relaxation in VASP, 6 runs (100 to 102 atoms): 248 to 385 s each on 16 vCPUs (AMD EPYC).", "r²SCAN response to a field in VASP, 4 runs (100 to 102 atoms): 896 to 1,325 s each on 16 vCPUs (AMD EPYC, Intel Xeon).", "r²SCAN+rVV10 force constants in VASP, 4 runs (100 to 102 atoms): 376 to 1,277 s each on 16 vCPUs (AMD EPYC, Intel Xeon).", "r²SCAN+rVV10 elastic constants in VASP, 6 runs (100 to 102 atoms): 632 to 991 s each on 16 vCPUs (AMD EPYC, Intel Xeon).", "HSE06 levels in VASP, 4 runs (100 to 102 atoms): 104 to 133 s each on 16 vCPUs (AMD EPYC).", "r²SCAN optical spectrum in VASP, 4 runs (100 to 102 atoms): 298 to 674 s each on 16 vCPUs (AMD EPYC)."]}